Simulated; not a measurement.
{"material": "ScNi", "structure_type": "space group Pm-3m", "space_group": "Pm-3m (221)", "method": "Plane-wave PAW DFT, on a perfect, fully ordered crystal. r²SCAN, PBEsol and RPBE each relaxed it at 0 K within its space group, and searched its primitive cell for a lower electronic or magnetic state. Each keeps its own lattice. The main method is r²SCAN, whose lattice and moments any further method takes, with no such search. Spin–orbit coupling is left out unless it's named. Each film or square line is a flawless single crystal at 295 K, with the bulk's bands, and with walls that are assumed to scatter every electron diffusely. Grain boundaries, liners, surface states and confinement are left out, so the narrowest widths only show that model's limit. It's solved in the relaxation-time approximation, in which each state takes the transport time of the nearest patch of the Fermi surface in the bulk's full Boltzmann solution for scattering by phonons. A mean is over 192 evenly spread orientations, as for long grains in series.", "lab_check": "This model passed its lab check on elemental metals' films. With diffuse faces the main method differed from 16 measured rises in resistivity of thin single-crystal films, of 6 elemental metals and nearly all from one laboratory, by 39% on average (12 too low), where our limit for passing is 50%, and gave about half of the one magnet's. It differed from 12 less certain values by a factor of 1.5 on average. An earlier study of this model missed a stricter limit on more films. Lines are unchecked. No compound has a firm check.", "conventional_cell_by_method": {"r²SCAN": {"a_A": 3.1468}, "PBEsol": {"a_A": 3.1222}, "RPBE": {"a_A": 3.2033}}, "primitive_cell_in_r²SCAN": {"vectors_A": [[3.1468, 0.0, 0.0], [0.0, 3.1468, 0.0], [0.0, 0.0, 3.1468]], "fractional_sites": [["Sc", 0.0, 0.0, 0.0], ["Ni", 0.5, 0.5, 0.5]]}, "largest_difference_from_a_fuller_solution_on_the_Cartesian_axes_at_5_to_20_nm_percent": {"r²SCAN": 0.7, "PBEsol": 0.6, "RPBE": 0.5}, "widths_nm": [2, 3, 4, 5, 7, 10, 15, 20, 30, 50], "mean_resistivity_uohm_cm": {"r²SCAN": {"bulk": 8.29, "film": [25.7, 20.2, 17.4, 15.6, 13.5, 11.9, 10.6, 9.98, 9.36, 8.9], "line": [45.9, 33.3, 26.9, 23.1, 18.7, 15.4, 12.9, 11.6, 10.4, 9.52]}, "PBEsol": {"bulk": 8.18, "film": [25.1, 19.8, 17.1, 15.3, 13.3, 11.7, 10.5, 9.84, 9.24, 8.78], "line": [45.1, 32.7, 26.5, 22.7, 18.4, 15.2, 12.7, 11.5, 10.3, 9.39]}, "RPBE": {"bulk": 8.42, "film": [26.3, 20.7, 17.8, 16.0, 13.8, 12.1, 10.8, 10.2, 9.53, 9.06], "line": [47.3, 34.3, 27.7, 23.8, 19.2, 15.8, 13.2, 11.9, 10.6, 9.69]}}, "least_and_most_of_the_orientations_tried_in_r²SCAN_uohm_cm": {"film": {"5 nm": [12.0, 18.8], "10 nm": [10.3, 13.4], "20 nm": [9.3, 10.6]}, "line": {"5 nm": [16.2, 26.1], "10 nm": [12.4, 16.8], "20 nm": [10.3, 12.2]}}, "by_top_face_in_r²SCAN_uohm_cm": {"(001), with the current along [100]": {"film": {"5 nm": 12.0, "10 nm": 10.3, "20 nm": 9.3}, "line": {"5 nm": 16.2, "10 nm": 12.4, "20 nm": 10.3}}, "(001), with the current at right angles to [100]": {"film": {"5 nm": 12.0, "10 nm": 10.3, "20 nm": 9.3}, "line": {"5 nm": 16.2, "10 nm": 12.4, "20 nm": 10.3}}, "(110), with the current along [001]": {"film": {"5 nm": 12.8, "10 nm": 10.6, "20 nm": 9.42}, "line": {"5 nm": 16.3, "10 nm": 12.5, "20 nm": 10.4}}, "(110), with the current at right angles to [001]": {"film": {"5 nm": 18.8, "10 nm": 13.4, "20 nm": 10.6}, "line": {"5 nm": 23.3, "10 nm": 15.5, "20 nm": 11.6}}, "(111), with the current along [10-1]": {"film": {"5 nm": 17.2, "10 nm": 12.6, "20 nm": 10.3}, "line": {"5 nm": 23.7, "10 nm": 15.8, "20 nm": 11.8}}, "(111), with the current at right angles to [10-1]": {"film": {"5 nm": 17.2, "10 nm": 12.6, "20 nm": 10.3}, "line": {"5 nm": 24.1, "10 nm": 15.8, "20 nm": 11.8}}}, "mean_resistivity_of_a_10_nm_line": {"range_across_methods_as_percent_of_their_mean": 4.0, "over_copper's_in_the_same_functional": {"r²SCAN": 1.9, "PBEsol": 1.89, "RPBE": 1.82}}, "mean_resistivity_of_a_5_nm_line": {"range_across_methods_as_percent_of_their_mean": 4.4, "over_copper's_in_the_same_functional": {"r²SCAN": 1.59, "PBEsol": 1.58, "RPBE": 1.54}}, "run_times": ["r²SCAN relaxation of the crystal, with a search for lower electronic states, in the DFT code (2 atoms): 12 s on 32 vCPUs (AMD EPYC).", "PBEsol relaxation of the crystal, with a search for lower electronic states, in the DFT code (2 atoms): 10 s on 32 vCPUs (AMD EPYC).", "RPBE relaxation of the crystal, with a search for lower electronic states, in the DFT code (2 atoms): 28 s on 32 vCPUs (AMD EPYC).", "r²SCAN phonons and phonon-limited resistivity, in the DFT code (2 atoms): 78 s on 32 vCPUs (AMD EPYC).", "PBEsol phonons and phonon-limited resistivity, in the DFT code (2 atoms): 123 s on 32 vCPUs (AMD EPYC).", "RPBE phonons and phonon-limited resistivity, in the DFT code (2 atoms): 61 s on 32 vCPUs (AMD EPYC)."]}